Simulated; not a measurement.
{"step": "NH* + O* → OH* + N*", "face": "Ru(10-11)", "about": "Part of a network of reactions for the thermal atomic layer deposition of Ru on itself. The slab was cut from the crystal at rev-vdW-DF2's lattice (a = 2.711, c = 4.276 Å), and is 6.5 Å thick, with its lowest 50% of atoms held. In rev-vdW-DF2 its surface energy is 10% above that of the lowest face that was tried, (0001). In rev-vdW-DF2's tests of this slab with Cl, CO and an adatom, a finer k-mesh than the energies' moved an energy of adsorption by up to 0.02 eV (1.0%), a wider cell (where the site was the same) by 0.008 eV (0.4%), and more held layers by 0.09 eV (4.8%), where the percentages are of those energies' mean size.", "method": "Plane-wave PAW DFT in our DFT code. rev-vdW-DF2 made the structures and vibrations, from starts that learned potentials proposed, and r²SCAN+rVV10, optB88-vdW and RPBE are single points on those structures. optB88-vdW is close kin to rev-vdW-DF2, so their agreement shows little, and RPBE has no dispersion, so it binds large fragments too weakly. A star marks what is adsorbed. Each fragment is alone in its cell on a clean face, where a film that grows is crowded and rough. Energies are electronic, with no zero-point energy unless they say so. The slab is Ru56, with its lowest 28 atoms held, in a cell of 0.93 nm² by 22.5 Å, with a dipole correction. Its k-mesh is 2×2 shifted for structures and 3×3 for energies, which are extrapolated from a Gaussian smearing of 0.2 eV. Each energy had a search for lower electronic states. rev-vdW-DF2's also tested for a magnet, and the other methods have spin only where it found one. Wavenumbers are with the slab held still, so by the reduced mass the stretch of a bond to one of its atoms is too low, by up to about half where that atom is much the lighter. Reactants and products are each at their lowest found, and apart, from runs that aren't among those timed here. Atoms count as bonded within 1.22 times the sum of their covalent radii plus 0.1 Å, and hollows of different stacking aren't told apart.", "search": "The learned potential PET-MAD began 18 scans and 40 guesses with the bonds half made, and refined the lowest, which it also tried at 24 other places. Another learned potential climbed from 32 copies of the lowest tops. DFT tried 2 of the lowest paths, and a lower one may exist. Moves between sites and conformers are taken to be faster than the step. One calculator jumped between all these structures, which is the likely cause of any warning on its trajectory's energy.", "known_errors": ["Against 15 barriers of small molecules on Ru, Rh, Ir and NiAl, derived from measurements (three are those of functionals that match molecular beams, one of them RPBE), the mean absolute error was 0.41 eV (46% of the mean size) in rev-vdW-DF2, 0.50 (55%) in r²SCAN+rVV10, 0.35 (39%) in optB88-vdW and 0.16 (18%) in RPBE. On average rev-vdW-DF2 put the 7 from the gas 0.56 eV (77%) too low, the 5 splittings on the surface 0.29 eV (31%) too low and the 3 recombinations 0.28 eV (22%) too high. In rev-vdW-DF2, 29 differences between them of over 0.2 eV (0.87 on average) were 58% off, and 86% had the right sign. So rev-vdW-DF2 missed our pass mark (0.2 eV and 25%, with differences under 50% off and 85% right in sign). RPBE met it. Trends between faces are barely tested. No measured case had a halogen, a precursor or a large ligand, or was on Mo or a silicide.", "A random 162 steps were searched again on PET-MAD alone, about three times as hard and from another seed. In rev-vdW-DF2 its top was over 0.1 eV lower (about 14% of a typical barrier) in 24, and that much higher in 11. Only 10 of the lower ones were converged saddles that lead to the products, and those were at most 0.5 eV lower.", "As a test of the program alone, VASP made r²SCAN+rVV10 single points on the same structures for 1099 steps of smaller fragments without spin. Its barriers differed from our DFT code's by a mean 0.004 eV (0.6% of their mean size), and by at most 0.03."], "outcome": "The top is a saddle that was converged on DFT's forces, with a negative curvature along its mode. DFT relaxations from its two sides gave the structures before and after it. Those could stop at 0.05 eV/Å, so either may be a shelf and no true minimum.", "top_above_the_reactants_eV": {"rev-vdW-DF2": 1.43, "r²SCAN+rVV10": 1.49, "optB88-vdW": 1.43, "RPBE": 1.44, "range": "0.06 eV, 4% of their mean size (0.06 eV without RPBE)"}, "reaction_energy_eV": {"rev-vdW-DF2": 0.56, "r²SCAN+rVV10": 0.51, "optB88-vdW": 0.58, "RPBE": 0.58, "range": "0.07 eV, 13% of their mean size (0.07 eV without RPBE)", "signs": "agree"}, "rates": {"about": "By transition-state theory, at kT/h over the highest in free energy of the top and the two sides, with no tunnelling, diffusion or count of equivalent paths. Where two fragments meet, a constant is per site, and is to be multiplied by both coverages. The adsorbate's atoms vibrate harmonically on a rigid slab, with imaginary modes and those under 50 cm⁻¹ raised to that, which understates the entropy of what is loosely bound.", "°C": [200, 300, 400], "forward": {"rev-vdW-DF2_zero_point_change_to_the_top_eV": -0.13, "rev-vdW-DF2_prefactor_over_the_top_at_300_°C_per_s": "6.8e+12", "log10_rate_constant_per_s": {"rev-vdW-DF2": [-1.0, 1.4, 3.1], "r²SCAN+rVV10": [-1.7, 0.9, 2.7], "optB88-vdW": [-1.0, 1.4, 3.2], "RPBE": [-1.1, 1.3, 3.1], "range": [0.7, 0.5, 0.5], "range_without_RPBE": [0.7, 0.5, 0.5]}}, "backward": {"rev-vdW-DF2_zero_point_change_to_the_top_eV": -0.1, "rev-vdW-DF2_prefactor_over_the_top_at_300_°C_per_s": "2.6e+12", "log10_rate_constant_per_s": {"rev-vdW-DF2": [4.2, 5.6, 6.6], "r²SCAN+rVV10": [3.0, 4.7, 5.8], "optB88-vdW": [4.4, 5.8, 6.7], "RPBE": [4.3, 5.7, 6.7], "range": [1.4, 1.1, 0.9], "range_without_RPBE": [1.4, 1.1, 0.9]}}}, "in_rev-vdW-DF2": {"apart": {"NH*": "N to 4 Ru", "O*": "O to 3 Ru", "N*": "N to 4 Ru", "OH*": "O to 3 Ru"}, "along_the_path": {"before": {"eV_against_the_top_on_the_structures_mesh": -1.24, "parting_N1–H2_Å": 1.03, "forming_H2–O3_Å": 4.11, "bonded": "N to 3 Ru; O to 3 Ru"}, "top": {"eV_against_the_top_on_the_structures_mesh": 0.0, "parting_N1–H2_Å": 1.25, "forming_H2–O3_Å": 1.31, "bonded": "N to 3 Ru; O to 2 Ru"}, "after": {"eV_against_the_top_on_the_structures_mesh": -0.56, "parting_N1–H2_Å": 2.17, "forming_H2–O3_Å": 0.98, "bonded": "N to 3 Ru; O to 2 Ru"}}, "at_the_top": {"bonds_to_the_slab_Å": {"N1–Ru(s)": [1.95, 1.95, 2.12], "O3–Ru(s)": [1.99, 1.99]}, "own_bonds_Å": {"N1–H2": 1.25}, "bader_charge_e": -1.37, "bader_charges_e": {"N1": -0.99, "H2": 0.52, "O3": -0.9}, "work_function_eV": {"clean": 5.2, "with_it": 5.33}, "d_band_centre_of_the_bonded_atoms_when_clean_eV": -1.38, "largest_move_of_a_slab_atom_Å": 0.12, "wavenumbers_cm-1": "1445i 254 355 450 465 530 577 1091 1365", "structure_Å": "N1 0.00 0.00 0.99; H2 -1.12 0.00 1.53; O3 -2.43 0.00 1.42; Ru(s) -0.26 1.47 -0.26; Ru(s) -0.26 -1.48 -0.26; Ru(s) 1.91 0.00 0.08; Ru(s) -2.93 1.40 0.10; Ru(s) -2.93 -1.40 0.10"}}, "run_times": ["a search for a fragment's poses with the learned potential PET-MAD (58 atoms): 52 s on 16 vCPUs (AMD EPYC).", "a search for a step's saddles with the learned potential PET-MAD (59 atoms): 666 s on 16 vCPUs (Intel Xeon).", "rev-vdW-DF2 search for a saddle and its ends in our DFT code, with the learned potential PET-MAD choosing the steps (59 atoms): 487 s on 16 vCPUs (AMD EPYC).", "rev-vdW-DF2 relaxation of a slab in our DFT code (56 atoms): 27 s on 16 vCPUs (AMD EPYC).", "rev-vdW-DF2 single point on a slab in our DFT code, with a search for lower electronic states, 3 runs (56 to 59 atoms): 19 to 218 s each on 16 vCPUs (AMD EPYC).", "r²SCAN+rVV10 single point on a slab in our DFT code, with a search for lower electronic states, 2 runs (56 to 59 atoms): 104 to 134 s each on 16 vCPUs (AMD EPYC).", "optB88-vdW single point on a slab in our DFT code, with a search for lower electronic states, 2 runs (56 to 59 atoms): 45 to 72 s each on 16 vCPUs (AMD EPYC, Intel Xeon).", "RPBE single point on a slab in our DFT code, with a search for lower electronic states, 2 runs (56 to 59 atoms): 38 to 65 s each on 16 vCPUs (Intel Xeon).", "searches for saddles and their ends with a learned potential, and not DFT (59 atoms): 4 s on one shared H100.", "rev-vdW-DF2 force constants of an adsorbate by finite differences in our DFT code (59 atoms): 357 s on 16 vCPUs (Intel Xeon)."]}